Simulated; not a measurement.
{"formula": "Zn2Sn", "space_group": "Imm2", "property": "electric field gradients and quadrupole couplings", "method": {"name": "r²SCAN", "program": "dft", "known_error": "In our tests on 74 crystals, 83 quadrupole couplings of various elements lay typically 10% from the measured ones, and within 25% four times in five, though small ones can be far off."}, "notes": ["The gradients are for atoms at rest. Vzz is the tensor's principal value of largest size. A coupling is the size of eQVzz/h, for the isotope's tabulated quadrupole moment Q (Stone, IAEA, INDC(NDS)-0833, 2021). A site's number counts its element's sites in the structure's order.", "Spin–orbit coupling is left out, which can move the gradients at and beside Sn. In our tests it moved some heavy elements' by next to nothing, and Bi's in Bi₂Se₃ by over half.", "The remaining notes are on the crystal's structure and ground state.", "r²SCAN puts grey tin, the reference for Sn, about 0.1 eV per atom too far below white tin, the metal (against the real difference in Mehl et al., arXiv:2010.07168). So a metal's formation energy can be about 0.1 eV too high for each Sn atom, as our fit to measured intermetallics also finds, with a wide scatter. That changes its energy above the hull only where elemental Sn is a competing phase."], "caution": "Some of these results are doubtful; see the notes after them.", "structure": {"cell": {"a": 4.251, "b": 11.808, "c": 4.657}, "sites": [["Zn", "2a", 0, 0, 0], ["Zn", "2b", 0, 0.5, 0.1745], ["Zn", "4d", 0, 0.1137, 0.5037], ["Sn", "4d", 0, 0.3366, 0.6371]], "relaxed_in": "r²SCAN", "starting_structure": "a calculated one from the Alexandria database"}, "values": {"sites": {"Zn1": {"Vzz_1e21_V_per_m2": -1.21, "asymmetry": 0.55, "Vzz_axis": "along c", "isotope": "67Zn", "quadrupole_coupling_size_MHz": 3.57, "highest_NQR_line_MHz": 1.02}, "Zn2": {"Vzz_1e21_V_per_m2": -2.53, "asymmetry": 0.24, "Vzz_axis": "along a", "isotope": "67Zn", "quadrupole_coupling_size_MHz": 7.45, "highest_NQR_line_MHz": 2.21}, "Zn3": {"Vzz_1e21_V_per_m2": -1.55, "asymmetry": 0.8, "Vzz_axis": "towards a neighbouring Zn", "isotope": "67Zn", "quadrupole_coupling_size_MHz": 4.56, "highest_NQR_line_MHz": 1.25}, "Sn": {"Vzz_1e21_V_per_m2": -8.4, "asymmetry": 0.39}}}, "ground_state": {"method": "r²SCAN", "program": "dft", "energy_above_hull_meV_per_atom": 94, "magnetic_order": "none"}, "notes_on_the_results": {"notes": ["At Sn, a coarser mesh of k-points may change the gradient by up to a quarter, or by 0.04 × 10²¹ V/m² where it is small.", "The remaining notes are on the crystal's structure and ground state.", "The crystal's relaxation began in space group P1 with 6 atoms in the primitive cell, and ended within 0.03 Å of the higher symmetry of space group Imm2."]}, "run_times": {"this_property": ["r²SCAN single point with electric field gradients, 2 runs (6 atoms): 43 s (3,600 k-points) and 46 s (1,760 k-points) on 16 vCPUs (AMD EPYC)."]}}